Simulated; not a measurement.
{"formula": "K4Cd2PbSn", "space_group": "Amm2", "property": "relaxed structure and formation energy", "method": {"name": "r²SCAN", "program": "dft", "known_error": "On alloys and other crystals with few anions or none in our tests, it missed measured formation enthalpies by 0.05 eV per atom and volumes by 1.5% on average. Its competing phases and elements may have used any of our builds. Put on one zero, their energies agreed within 0.13 meV per atom in nine of ten, but about one magnetic run in fifty ended in another state."}, "notes": ["A learned potential took the relaxation's first steps, and DFT finished it. No distortion of lower symmetry was looked for, except any that an order of spins or orbitals brings, so the crystal may be unstable against one.", "The values with spin–orbit coupling rest on a further run, with no atom moved. All the others leave it out.", "The hull is built from a list of measured and predicted phases of these elements, in the same method. Most of those were relaxed by a learned potential and then loosely by DFT, which in a few left the potential's cell as it was.", "Without spin–orbit coupling, which lowers free atoms of Tl, Pb, Bi and Po, the cohesive energy is too high.", "A label such as K1 counts that element's sites, in the structure's order.", "The formation energy is relative to bcc K, hcp Cd, fcc Pb and grey Sn.", "Our list of phases has no other structure of this formula, so none was compared.", "Its two gaps alone don't show whether spin–orbit coupling has inverted the bands.", "Without spin–orbit coupling, the gap in r²SCAN of a compound of Pb, Bi or Po can be far wider than the real one, as it is in PbTe and Bi₂Te₃."], "caution": "Some of these results are doubtful; see the notes after them.", "values": {"formation_energy_eV_per_atom": -0.284, "energy_above_hull_meV_per_atom": 0, "cohesive_energy_eV_per_atom": 1.74, "band_gap_eV": 0.14, "gap_is_direct": false, "least_direct_gap_eV": 0.41, "density_g_per_cm3": 3.83, "volume_Å3_per_atom": 38.29, "magnetic_order": "none", "formation_energy_with_spin_orbit_eV_per_atom": -0.292, "band_gap_with_spin_orbit_eV": 0.16, "least_direct_gap_with_spin_orbit_eV": 0.42, "dimensions_of_bonding": 3, "is_polar": true, "nearest_neighbours_Å": {"Cd–Sn": 2.79, "Cd–Pb": 2.85, "K–Sn": 3.74, "K–Pb": 3.75}, "neighbours": {"K1": "2 Pb at 3.75 and 3.76 Å, 7 K (5 at 3.78 to 4.09 and 2 at 4.63 Å), 2 Sn at 3.82 Å and 4 Cd (2 at 3.92 and 2 at 4.15 Å)", "K2": "2 Sn at 3.74 and 3.76 Å, 7 K (5 at 3.81 to 4.09 and 2 at 4.62 Å), 2 Pb at 3.83 Å and 4 Cd (2 at 3.98 and 2 at 4.11 Å)", "Cd": "1 Sn at 2.79 Å, 1 Pb at 2.85 Å (Sn–Cd–Pb 179°), 2 Cd at 3.23 and 3.25 Å and 8 K at 3.92 to 4.15 Å", "Pb": "2 Cd at 2.85 Å (70° apart) and 8 K (2 at 3.75, 2 at 3.76 and 4 at 3.83 Å)", "Sn": "2 Cd at 2.79 Å (71° apart) and 8 K (2 at 3.74, 2 at 3.76 and 4 at 3.82 Å)"}, "lowest_mixture_of_other_formulas": [{"formula": "K2CdPb", "space_group": "Cmcm", "share_of_atoms": 0.5, "formation_energy_eV_per_atom": -0.276, "structure_is_from": "the Materials Project"}, {"formula": "K2CdSn", "space_group": "Cmcm", "share_of_atoms": 0.5, "formation_energy_eV_per_atom": -0.293, "structure_is_from": "the Materials Project"}], "energy_above_that_mixture_meV_per_atom": 0}, "structure": {"cell": {"a": 6.479, "b": 10.977, "c": 8.613}, "sites": [["K", "4d", 0, 0.1721, 0], ["K", "4e", 0.5, 0.1735, 0.2891], ["Cd", "4c", 0.2509, 0, 0.6486], ["Pb", "2a", 0, 0, 0.3775], ["Sn", "2b", 0.5, 0, 0.9126]], "relaxed_in": "r²SCAN", "before_relaxation": {"source": "a calculated one from the Open Quantum Materials Database", "space_group": "Amm2", "cell": {"a": 6.542, "b": 10.981, "c": 8.605}, "sites": [["K", "4d", 0, 0.1734, 0], ["K", "4e", 0.5, 0.1745, 0.2953], ["Cd", "4c", 0.2513, 0, 0.6511], ["Pb", "2a", 0, 0, 0.3757], ["Sn", "2b", 0.5, 0, 0.919]]}}, "notes_on_the_results": {"notes": ["With a gap as narrow as this crystal's, r²SCAN can put the wrong valley lowest, as it does in Ge.", "No moments survive from a start with parallel spins.", "The band gap is indirect, from the zone-boundary point k = (0, 1, 0) to Γ. The least direct gap lies at the zone-boundary point k = (0, 1, 0). Here k is in the reciprocal axes of the conventional cell."]}, "run_times": {"relaxation_and_ground_state": ["The learned potential PET-MAD, first guess at the structure, which DFT may not use (8 atoms): 13 s on 4 vCPUs (Intel Xeon).", "r²SCAN single point, 5 runs (8 atoms): from 9 s (36 k-points, light settings) to 22 s (192 k-points) on 4 vCPUs (Intel Xeon), summing to 74 s.", "r²SCAN relaxation (8 atoms, 72 k-points, 6 steps): 26 s on 4 vCPUs (Intel Xeon).", "r²SCAN relaxation (8 atoms, 144 k-points, 5 steps): 21 s on 16 vCPUs (Intel Xeon).", "r²SCAN single point with band energies (8 atoms, 105 k-points, bands at 96 k-points): 12 s on 16 vCPUs (AMD EPYC).", "r²SCAN single point with band energies (8 atoms, 105 k-points, bands at 8 k-points): 20 s on 4 vCPUs (Intel Xeon).", "r²SCAN+SOC single point with band energies, 2 runs (8 atoms, 36 k-points): 9 s (bands at 12 k-points) and 11 s (with a search for the band edges over many further k-points) on 16 vCPUs (AMD EPYC).", "Together these used 23 vCPU-minutes."]}}